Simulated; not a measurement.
{"formula": "Ti2Rh3Ir3", "space_group": "Pm", "property": "electric field gradients and quadrupole couplings", "method": {"name": "r²SCAN", "program": "dft", "known_error": "These runs use's own PAW data, which differ from the ground state's."}, "notes": ["The gradients are for atoms at rest. Vzz is the tensor's principal value of largest size. A coupling is the size of eQVzz/h, for the isotope's tabulated quadrupole moment Q (Stone, IAEA, INDC(NDS)-0833, 2021). A site's number counts its element's sites in the structure's order.", "Spin–orbit coupling is left out, which can move the gradients at and beside Ir. In our tests it moved some heavy elements' by next to nothing, and Bi's in Bi₂Se₃ by over half."], "caution": "Some of these results are doubtful; see the notes after them.", "values": {"sites": {"Ti1": {"Vzz_1e21_V_per_m2": -1.17, "asymmetry": 0.99, "isotope": "49Ti", "quadrupole_coupling_size_MHz": 7.0, "highest_NQR_line_MHz": 1.34}, "Ti2": {"Vzz_1e21_V_per_m2": 0.63, "asymmetry": 0.8, "isotope": "49Ti", "quadrupole_coupling_size_MHz": 3.76, "highest_NQR_line_MHz": 0.751}, "Rh1": {"Vzz_1e21_V_per_m2": 1.85, "asymmetry": 0.31}, "Rh2": {"Vzz_1e21_V_per_m2": 1.92, "asymmetry": 0.91}, "Rh3": {"Vzz_1e21_V_per_m2": -2.41, "asymmetry": 0.09}, "Ir1": {"Vzz_1e21_V_per_m2": 5.1, "asymmetry": 0.05, "Vzz_axis": "towards a neighbouring Ti", "isotope": "191Ir", "quadrupole_coupling_size_MHz": 101, "highest_NQR_line_MHz": 50.3}, "Ir2": {"Vzz_1e21_V_per_m2": -4.59, "asymmetry": 0.66, "Vzz_axis": "at 80° to its shortest bond (to Ir)", "isotope": "191Ir", "quadrupole_coupling_size_MHz": 90.5, "highest_NQR_line_MHz": 48.4}, "Ir3": {"Vzz_1e21_V_per_m2": -7.4, "asymmetry": 0.47, "Vzz_axis": "at 80° to its shortest bond (to Rh)", "isotope": "191Ir", "quadrupole_coupling_size_MHz": 146, "highest_NQR_line_MHz": 75.6}}}, "structure": {"cell": {"a": 5.458, "b": 4.369, "c": 5.473, "beta": 119.76}, "sites": [["Ti", "1a", 0, 0, 0], ["Ti", "1b", 0.3344, 0.5, 0.6724], ["Rh", "1a", 0.502, 0, 0.5041], ["Rh", "1a", 0.9986, 0, 0.5022], ["Rh", "1b", 0.8346, 0.5, 0.1709], ["Ir", "1a", 0.5025, 0, 0.0054], ["Ir", "1b", 0.3366, 0.5, 0.1704], ["Ir", "1b", 0.8335, 0.5, 0.6672]], "relaxed_in": "r²SCAN", "starting_structure": "a calculated one from the Open Quantum Materials Database"}, "ground_state": {"method": "r²SCAN", "program": "dft", "energy_above_hull_meV_per_atom": 37, "magnetic_order": "none"}, "notes_on_the_results": {"notes": ["By Löwdin's projections in the DFT code, Ir1's d orbitals hold 7.93 electrons, and dxy + dx²−y² − (dxz + dyz)/2 − dz² is +0.01, with z along the axis of Vzz; Ir2's d orbitals hold 7.93 electrons, and dxy + dx²−y² − (dxz + dyz)/2 − dz² is +0.01, with z along the axis of Vzz; Ir3's d orbitals hold 7.94 electrons, and dxy + dx²−y² − (dxz + dyz)/2 − dz² is +0.03, with z along the axis of Vzz. These counts move charge from anions to cations, so they compare only between sites with like neighbours, and to about 0.03 electron. A positive imbalance makes Vzz more positive, but uneven p orbitals, which aren't counted, often outweigh it.", "The gradient at Ir1, Ir2 and Ir3 is less sure than the known error says.", "At Ti1, Ti2, Rh1, Rh2 and Rh3, a coarser mesh of k-points may change the gradient by up to a quarter, or by 0.04 × 10²¹ V/m² where it is small.", "Where the asymmetry is near 1, Vzz's sign and axis say little.", "The remaining notes are on the crystal's structure and ground state.", "Another structure of this formula, one from Alexandria in space group Pmmm, lies 36 meV per atom below the crystal."]}, "run_times": {"this_property": ["r²SCAN single point with electric field gradients (8 atoms, 3,510 k-points): 50 s on 16 vCPUs (Intel Xeon).", "r²SCAN single point with electric field gradients on a coarser k-mesh as a check (8 atoms, 1,728 k-points): 2.2 min on 4 vCPUs (Intel Xeon).", "r²SCAN single point (8 atoms, 768 k-points): 18 s on 16 vCPUs (Intel Xeon).", "Together these used 27 vCPU-minutes."]}}